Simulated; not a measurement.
{"formula": "Ti7Ga3", "space_group": "C2/m", "property": "plasma frequency and Fermi velocity", "method": {"name": "r²SCAN", "program": "The DFT code and BoltzTraP2 26.3.1", "known_error": "In our tests on 28 metals, its plasma frequencies missed the measured ones by 13% in the median and were mostly too high, most of all in the magnets Fe and FeSn, at 1.7 and 2.6 times the measured."}, "notes": ["BoltzTraP2 interpolated the bands from 1265 irreducible k-points. The sums over the Fermi surface are at 300 K, without spin–orbit coupling. The plasma frequency is Drude's, unscreened. All electrons are taken to have one mean free path λ, which isn't calculated. Correlations that make electrons heavier are left out.", "These are the figures of the magnetic order that is given, and can change much with that order.", "The remaining notes are on the crystal's structure and ground state.", "r²SCAN can give a metal moments that are too large, or that the real one lacks, and can choose the wrong order."], "caution": "The crystal's structure or ground state is in some doubt; see the notes after the results.", "values": {"plasma_frequency_eV": 1.84, "rms_fermi_velocity_1e5_m_per_s": 1.68, "resistivity_times_mean_free_path_1e-16_ohm_m2": 25.9, "lowest_plasma_frequency_eV": 1.27, "highest_plasma_frequency_eV": 2.12, "resistivity_times_mean_free_path_along_best_axis_1e-16_ohm_m2": 19.6, "resistivity_times_mean_free_path_along_worst_axis_1e-16_ohm_m2": 52.7}, "structure": {"cell": {"a": 14.693, "b": 4.034, "c": 5.683, "beta": 104.25}, "sites": [["Ti", "2a", 0, 0, 0], ["Ti", "4i", 0.2045, 0, 0.6084], ["Ti", "4i", 0.3875, 0, 0.1905], ["Ti", "4i", 0.4139, 0, 0.7014], ["Ga", "2c", 0, 0, 0.5], ["Ga", "4i", 0.1917, 0, 0.1167]], "relaxed_in": "r²SCAN", "starting_structure": "a calculated one from the Alexandria database"}, "ground_state": {"method": "r²SCAN", "program": "dft", "energy_above_hull_meV_per_atom": 57, "magnetic_order": "antiferromagnetic", "kind_of_order_is_decided_in_this_method": false}, "notes_on_the_results": {"notes": ["The plasma frequency is 2.12 eV along b, 2.00 at 22° from c and 1.27 at 14° from [101], with a root mean square of 1.84. On their own k-mesh, these sums have 0.75 states per eV and atom at the Fermi level.", "The resistivity times λ is 19.6 × 10⁻¹⁶ Ω m² along b, 21.9 at 22° from c and 52.7 at 14° from [101], with a harmonic mean of 25.9.", "The remaining notes are on the crystal's structure and ground state.", "The magnetic order is undecided, since the lowest states are too close to rank with confidence."]}, "run_times": {"this_property": ["r²SCAN single point with band energies, 9 runs (20 atoms, 288 k-points, spin-polarised): from 46 s (bands at 69 k-points) to 2.5 min (bands at 320 k-points) on 16 vCPUs (AMD EPYC), summing to 16 min.", "BoltzTraP2, band interpolation and Boltzmann transport, 4 runs (20 atoms, 22 bands): from 4 s (69 irreducible k-points) to 11 s (1,265 irreducible k-points) on 4 vCPUs (Intel Xeon), summing to 24 s.", "Together these used 4.4 vCPU-hours."]}}